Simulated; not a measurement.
{"formula": "BaSr2MnCl8", "space_group": "P2/m", "property": "orbital make-up of the electronic states", "method": {"name": "r²SCAN+U+rVV10 (U = 1.7 eV on Mn), with Löwdin's projections of the states", "program": "our DFT code", "known_error": "In our tests on eleven compounds of Cr to Ni, VASP's U, which acts on other orbitals than our DFT code's, gave the d states 1 to 9 points more of the valence edge, in one made the lowest empty state another band's, and moved the d states' centre up by up to 0.4 eV and the anion's p down by up to 0.6 in the five where those were compared, while another choice of orbitals often changes a share by 10 to 60% of itself."}, "notes": ["Our DFT code projects the states on free atoms' orbitals, made orthogonal by Löwdin's method, and our own script averages over energy, so counts and shares are approximate.", "A shell's centre is the mean energy of the middle 80% of its filled states, over all its element's atoms, and its marks are the means around their 10% and 90% points. Its count includes its share of the bonds, so a formally empty shell has one too.", "Energies are from the valence-band top, and states are counted down to −12 eV, or −17 for Ba 5p and Cl 3p. A shell may have gaps between its marks, so its centre is a mean and needn't be a level. Weight in a distant band can pull a mark far out, and the centre too.", "The U lowers the filled states of the shell that it acts on and raises the empty ones, so these figures depend on its size.", "The shares of the highest filled and the lowest empty state are means over any states that are degenerate with them. Those within 0.3 eV can differ, since a flatter band nearby can outweigh that state.", "The empty d shells of Ba and Sr are projected on for the shares, and not for the counts.", "The d shells of Ba and Sr are wide enough to take in part of the neighbours' states, so their weight in the filled states can be too high.", "These states are calculated without spin–orbit coupling, which would split Ba 5p.", "The remaining notes are on the crystal's structure and ground state.", "In our tests on five chlorides and bromides, the gap in r²SCAN with a U was up to 1.5 eV too narrow.", "r²SCAN+U+rVV10 can choose the wrong magnetic order, or give one to a crystal that really has none."], "caution": "Some of these results are doubtful; see the notes after them.", "structure": {"cell": {"a": 6.484, "b": 8.761, "c": 6.348, "beta": 89.87}, "sites": [["Ba", "1a", 0, 0, 0], ["Sr", "2l", 0.5, 0.2651, 0.5], ["Mn", "1b", 0, 0.5, 0], ["Cl", "2m", 0.2562, 0, 0.6052], ["Cl", "2n", 0.2325, 0.5, 0.667], ["Cl", "4o", 0.2345, 0.2874, 0.1373]], "relaxed_in": "r²SCAN+U+rVV10 (U = 1.7 eV on Mn)", "starting_structure": "a calculated one from the Alexandria database"}, "values": {"filled_shells": {"Ba 5p": {"electrons_per_atom": 6.0, "centre_eV": -11.1, "lower_mark_eV": -11.7, "upper_mark_eV": -11.0}, "Mn 3d": {"electrons_per_atom": 5.2, "centre_eV": -2.51, "lower_mark_eV": -3.6, "upper_mark_eV": -0.4}, "Cl 3p": {"electrons_per_atom": 5.8, "centre_eV": -1.78, "lower_mark_eV": -3.0, "upper_mark_eV": -0.8}}, "shares_within_0.3_eV_of_the_valence_band_top_percent": {"Cl 3p": 61, "Mn 3d": 34, "Sr 4d": 2, "the rest": 3}, "shares_within_0.3_eV_of_the_conduction_band_bottom_percent": {"Ba 5d": 28, "Mn 3d": 19, "Sr 4d": 3, "Cl 3p": 3, "the rest": 47}, "shares_of_the_highest_filled_state_percent": {"Cl 3p": 65, "Mn 3d": 33, "Sr 4d": 1, "the rest": 2}, "shares_of_the_lowest_empty_state_percent": {"Ba 5d": 24, "Sr 4d": 2, "Cl 3p": 2, "the rest": 72}, "other_spins_edge_below_the_valence_band_top_eV": 0.59, "other_spins_edge_above_the_conduction_band_bottom_eV": 0.15, "top_and_bottom_have_opposite_spins": false}, "ground_state": {"method": "r²SCAN+U+rVV10", "program": "our DFT code", "energy_above_hull_meV_per_atom": 98, "magnetic_order": "ferromagnetic", "kind_of_order_is_decided_in_this_method": false}, "notes_on_the_results": {"notes": ["The highest energy at which Ba 5p holds most of the states is −10.97 eV, and the next band begins 7.10 eV above that.", "The rest of the states lies in shells that aren't named, such as most elements' outer s, or in no orbital, as between the atoms. At the conduction-band bottom it is so large that the named shells are a poor description. Most metals' empty p shells aren't projected on, so their neighbours' counts and shares take in part of that weight.", "The remaining notes are on the crystal's structure and ground state.", "The magnetic order is undecided, since the lowest states are too close to rank with confidence.", "The gap depends on the order: in r²SCAN+U+rVV10 and on the same k-points, another state, with opposed spins and no net moment, has a gap that is 0.19 eV wider."]}, "run_times": {"this_property": ["Our DFT code, r²SCAN+U+rVV10 single point with density of states, 2 runs (12 atoms, 48 k-points, 567-point k-mesh for the density of states, spin-polarised): 73 to 97 s each on 16 vCPUs (Intel Xeon).", "Of these, the runs added for the analysis of the shells (methods run: r²SCAN+U+rVV10) used 26 vCPU-minutes.", "Of these, the runs added for the analysis of the band edges (methods run: r²SCAN+U+rVV10) used 19 vCPU-minutes.", "A calculation may also rest on runs that weren't added for it."]}}